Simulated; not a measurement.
{"film": "amorphous In–Ga–Zn oxide (In:Ga:Zn = 2:1:1)", "defect": "one added F", "series": "Added F atoms in amorphous In–Ga–Zn oxide (In:Ga:Zn = 2:1:1), from site to site", "method": "Plane-wave PAW DFT in our DFT code, at the one k-point (¼, ¼, ¼) and at the film's own fixed lattice. r²SCAN found the structures, with the middle of a smooth cutoff at 330 eV in the searches and then at 540 eV. HSE06, DD-PBE0 and HISS are single points at those structures, at 510 eV. DD-PBE0 has 1/ε∞ = 0.267 of exact exchange, by the film's calculated ε∞, and HISS is a double range-separated hybrid. An even number of electrons was relaxed without spin, and then tested for a lower magnetic state in r²SCAN, but not in the hybrids. \"HSE06, relaxed\" is no single point, but has each structure converged again in HSE06. At each charge DFT relaxed starting structures about the site. Where a first round of those gave a form of the wanted sort, with an even number of electrons, a learned potential proposed more. The lowest form of that sort was taken, which needn't be the lowest in the cell. Where hops were searched, it then settled, step by step, into any lower minimum that it reaches with its charge kept, either over less than 0.2 eV or, if that minimum is no hop away, by a way no higher than its lowest hop. The film wasn't annealed about it. Only the ion F⁻ was searched, between the film's atoms or in the place of an O that it pushes out. The first starts lay within about 3.5 Å of the chosen O, and were followed wherever they relaxed to. A formation energy has the Fermi level at the same method's conduction edge, counts F from ½F₂ at rest, and has Kumagai and Oba's correction for a charge's images. The edges are from a 2×2×2 mesh through Γ. Electrons that spread over more than a quarter of the atoms are the band's, and give no value. Atoms' charges and spins, lengths and harmonic wavenumbers are r²SCAN's, the last with all but the defect's own atoms held. A free energy adds the ideal gases, those atoms' modes and an O₂'s spin states, less the chosen O's three modes for each O of the film that those atoms include or replace, and no other change in the film's vibrations or edges. To see whether the glass itself had relaxed, each of r²SCAN's forms was undone and relaxed, which can miss a gain. A form one hop away wasn't, and may include one. It's the end of a hop that was recorded, and others may end lower. In, Ga and Zn count as bonded to O, F or N within 2.65, 2.35 and 2.5 Å, and to Cl within 0.35 more. Two anions are bonded within 2.1 Å, or 2.3 with Cl. A metal's count of O leaves out an added O₂. Its bond to O is broken or made if it passes that length by 0.15 Å on both sides. Coordinates are in Å from the middle of the defect's anions, or from the O that has most of a lone hole, as are a form's distances to the chosen site and to other forms. The film's change leaves out any atom that is added or taken out, with its bonds.", "film's_making": "The film is modelled by 8 cubic, periodic and stoichiometric cells of 171 atoms, with no surface and no hydrogen of their own. A learned potential cooled each from a melt, at 10 K/ps from 1,900 to 700 K, at no pressure. r²SCAN relaxed the cells to zero pressure, though a cube keeps a shear stress of about 1 GPa, and aged them: it put a vacancy (neutral, and +2) or a proton at each O, or a hydride beside each metal atom, relaxed, undid that and relaxed again, and kept any form that was over 0.04 eV lower with no O–O or metal–metal bond. A wider search can still find lower ones. A sputtered or ALD film isn't made so, and its structure may differ.", "known_errors": "At 30 sites of ten such defects in three compositions, r²SCAN's search was repeated with up to twice the starts and other random shakes. Of their 55 forms, 51 kept their energy within 0.05 eV. The other four differed by 0.3 to 0.5 eV (20 to 35% of r²SCAN's mean gap), two each way, so a search can miss a lower form. In cells four times as large, relaxed again in r²SCAN at the lower cutoff and with no new search, 55 formation energies moved by 0.13 eV, and 39 levels by 0.12 (root mean squares; both about 9% of that gap). Those of charged added O, of two holes and of two trapped electrons moved by up to 0.5. At the same structures, 16 r²SCAN levels differed in VASP by 0.04 eV, and 47 formation energies by 0.08 (root mean squares; 3 and 6% of that gap).", "lab_check": "No energy or level of this defect in an amorphous film was compared with a measurement, so those and their trends with composition are unchecked. In crystals, the enthalpies of making ZnF₂ and GaF₃ from their metals' oxides and F₂, with O₂ given off, were compared with measured ones, at 298 K and with r²SCAN's harmonic modes. HSE06's were 2.5% off (0.05 eV for each F; a root mean square), within our bar of 0.2 eV, r²SCAN's and DD-PBE0's 3%, and HISS's 6%. HSE06's gap of amorphous InGaZnO₄ is 21% under measured ones, and DD-PBE0's and HISS's are 8 to 9% over.", "cell": {"atoms": "In36 Ga18 Zn18 O99", "side_Å": 13.01, "film's_density_g/cm³": 6.1}, "site": "cell 2, site 107, an O that was chosen at random, apart from its cell's others", "cell's_gap_eV": {"r²SCAN": 1.25, "HSE06": 2.3, "DD-PBE0": 3.16, "HISS": 3.23, "HSE06, relaxed": 2.42}, "calculated_static_permittivity_in_the_correction": 13.8, "charges": [{"charge": "−1", "starting_structures": "45", "it_is": "a fluoride ion", "its_anions": [{"atom": "F", "its_metals_(and_how_many_O_each_has)": "In at 2.15 Å (4 O), Zn at 2.23 Å (4 O), In at 2.24 Å (5 O)", "Bader_charge_e": -0.8}], "from_the_chosen_site_Å": 3.08, "film's_change": {"furthest_move": "O by 1.70 Å", "move_over_0.5_Å": "4 O and 1 In", "bonds_broken": "1 In–O and 1 Zn–O", "bonds_made": "4 In–O, 1 Ga–O and 1 Zn–O"}, "atoms_within_3.5_Å_xyz": "F 0.00 0.00 0.00; In 1.88 -0.50 0.93; Zn -2.15 0.26 -0.53; In 0.42 0.98 -1.97; O -2.10 -1.59 -0.29; O 1.35 -2.27 -0.20; O 0.75 0.25 2.55; O 1.55 2.11 -0.52; In -0.59 -2.75 0.57; O -1.63 1.45 -1.90; O -0.15 -0.93 -2.82; O -2.62 0.89 1.26; O 2.36 -0.08 -2.11; Zn 1.38 -1.96 -2.27; In -1.17 1.94 2.48; O -1.21 -1.97 2.53", "its_own_atoms'_wavenumbers_cm⁻¹": [372, 290, 218], "formation_energy_eV": {"r²SCAN": -3.06, "HSE06": -2.98, "DD-PBE0": -3.38, "HISS": -3.64, "HSE06, relaxed": -3.01}, "of_which_the_images'_correction_in_r²SCAN_eV": 0.07, "to_add_for_a_free_energy_eV": {"against": "1 bar of F₂", "100 °C": 0.33}}], "note_on_the_runs": "A run of rough relaxations has up to four, with the time of all and the steps of the longest.", "run_times": ["rough r²SCAN relaxations of a search, in our DFT code, 14 runs (171 to 172 atoms): 112 to 2,409 s each on 4 vCPUs (AMD EPYC, Intel Xeon).", "relaxations with a learned potential, and not DFT (172 atoms): 8 s on one shared H100.", "r²SCAN relaxation and single point, in our DFT code, 2 runs (171 to 172 atoms): 267 to 654 s each on 8 vCPUs (AMD EPYC, Intel Xeon).", "single points in HSE06, DD-PBE0, HISS, with the search for lower states, in our DFT code, 2 runs (171 to 172 atoms): 49 to 57 s each on one H100.", "HSE06 relaxation and single point, in our DFT code (172 atoms): 23 s on one H100.", "r²SCAN force constants by finite differences, in our DFT code, 2 runs (171 to 172 atoms): 196 to 286 s each on 8 vCPUs (AMD EPYC).", "the molecule F₂ in each method, with its modes, in our DFT code (2 atoms): 270 s on 8 vCPUs (AMD EPYC).", "rough r²SCAN relaxations of a search, in our DFT code (171 atoms): 37 s on 8 vCPUs (AMD EPYC).", "HSE06 relaxation and single point, in our DFT code (171 atoms): 21 s on one H200.", "single points in r²SCAN, HSE06, DD-PBE0, HISS, with the search for lower states, in our DFT code (171 atoms): 126 s on one H200.", "single points in HSE06, with the search for lower states, in our DFT code (171 atoms): 46 s on one H200."]}